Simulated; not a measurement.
{"formula": "InCr4Se8", "space_group": "F-43m", "property": "electric field gradients and quadrupole couplings", "method": {"name": "r²SCAN", "program": "dft", "known_error": "In our tests on 74 crystals, none a known magnet or with a U, 83 quadrupole couplings lay typically 10% from the measured ones, but small ones can be far off, and in four salts with nearly degenerate d orbitals Fe's Mössbauer splittings were mostly 1.6 to 3 times too large."}, "notes": ["The gradients are for atoms at rest. Vzz is the tensor's principal value of largest size. A coupling is the size of eQVzz/h, for the isotope's tabulated quadrupole moment Q (Stone, IAEA, INDC(NDS)-0833, 2021). A site's number counts its element's sites in the structure's order.", "Spin–orbit coupling is left out, which can move the gradients at and beside In. In our tests it moved some heavy elements' by next to nothing, and Bi's in Bi₂Se₃ by over half.", "The gradients are those of the magnetic state, whose order, uneven filling of the orbitals or slight distortion can give a site a gradient or an asymmetry that the structure's symmetry forbids. Where it makes a site's atoms differ, the largest is given. An NQR line leaves out the hyperfine field of that order, which would split it.", "The remaining notes are on the crystal's structure and ground state.", "Without a U, r²SCAN can turn an insulating sulfide or selenide with moments into a metal, as r²SCAN did GaV₄S₈ in our tests, though most such metals had no gap in HSE06 either.", "r²SCAN can give a metal moments that are too large, or that the real one lacks, and can choose the wrong order."], "caution": "Some of these results are doubtful; see the notes after them.", "values": {"sites": {"In": {"Vzz_1e21_V_per_m2": 0.0}, "Cr": {"Vzz_1e21_V_per_m2": -0.41, "asymmetry": 0.0, "Vzz_axis": "along ⟨111⟩", "isotope": "53Cr", "quadrupole_coupling_size_MHz": 1.5, "highest_NQR_line_MHz": 0.749}, "Se1": {"Vzz_1e21_V_per_m2": 13.7, "asymmetry": 0.0}, "Se2": {"Vzz_1e21_V_per_m2": -5.22, "asymmetry": 0.0}}}, "structure": {"cell": {"a": 10.605}, "sites": [["In", "4a", 0, 0, 0], ["Cr", "16e", 0.3828, 0.3828, 0.3828], ["Se", "16e", 0.1397, 0.1397, 0.1397], ["Se", "16e", 0.6176, 0.6176, 0.6176]], "relaxed_in": "r²SCAN", "starting_structure": "a calculated one from the Alexandria database"}, "ground_state": {"method": "r²SCAN", "program": "dft", "energy_above_hull_meV_per_atom": 0, "magnetic_order": "ferromagnetic"}, "notes_on_the_results": {"notes": ["Among the atoms of Cr, Vzz lies along 4 different directions.", "By Löwdin's projections, Cr's d orbitals hold 4.73 electrons, and dxy + dx²−y² − (dxz + dyz)/2 − dz² is −0.02, with z along the axis of Vzz. These counts move charge from anions to cations, so they compare only between sites with like neighbours, and to about 0.03 electron. A positive imbalance makes Vzz more positive, but uneven p orbitals, which aren't counted, often outweigh it.", "At Se1 and Se2, a coarser mesh of k-points may change the gradient by up to a quarter, or by 0.04 × 10²¹ V/m² where it is small.", "The remaining notes are on the crystal's structure and ground state.", "The ground state's Fermi level lies about 0.1 eV below a gap of about 0.4 eV, with 1 hole between them for every 13 atoms."]}, "run_times": {"this_property": ["r²SCAN single point with electric field gradients (13 atoms, 9×9×9 k-mesh, spin-polarised): 44 s on 16 vCPUs (AMD EPYC).", "r²SCAN single point with electric field gradients (13 atoms, 7×7×7 k-mesh, spin-polarised): 91 s on 4 vCPUs (AMD EPYC).", "r²SCAN single point (13 atoms, 8×8×8 k-mesh, spin-polarised): 49 s on 16 vCPUs (AMD EPYC).", "Together these used 31 vCPU-minutes."]}}